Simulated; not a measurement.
{"material": "amorphous Hf₆₂Al₂₇La₁₁ oxide", "nominal_atomic_percent": {"Al": 9.61, "Hf": 22.06, "La": 3.91, "O": 64.41}, "how_its_cells_were_made": "The learned potential PET-MAD-S 1.6 cooled 6 melts of about 103 atoms (starting temperature 4200 to 4400 K) at 93 to 96 K/ps, with its pressure corrected to DFT's, to 45% of their starting temperature, and then to 300 K in a few ps. VASP, in r²SCAN+rVV10 without spin, then relaxed each glass's atoms and volume at 0 K. Springs kept the hot anions from pairing. So fast a quench leaves more disorder than a real glass has, and the composition may really crystallise or unmix.", "cell": "Number 5 of 6. One cell's values scatter about the glass's.", "atoms_in_the_cell": {"Al": 10, "Hf": 23, "La": 4, "O": 67}, "structure": {"method": "A learned potential's quench, last relaxed in r²SCAN+rVV10 by our DFT code.", "cubic_cell_side_angstrom": 11.054, "positions_angstrom": {"Al": [[1.57, 9.6, 10.69], [3.55, 1.71, 9.41], [3.67, 10.18, 1.65], [6.63, 8.8, 1.13], [4.54, 8.18, 10.26], [8.2, 5.5, 10.99], [1.34, 6.57, 3.25], [10.61, 4.51, 4.63], [0.05, 7.12, 0.38], [8.95, 2.34, 9.99]], "Hf": [[1.96, 8.84, 7.93], [5.53, 0.12, 4.04], [10.63, 1.0, 3.72], [4.98, 10.43, 7.46], [7.1, 7.68, 8.56], [8.01, 9.16, 3.93], [3.29, 3.92, 7.26], [0.15, 0.9, 8.93], [2.38, 9.42, 4.66], [4.83, 2.63, 1.89], [3.04, 4.29, 3.96], [6.64, 2.77, 5.93], [6.14, 0.47, 10.84], [10.68, 8.05, 5.99], [4.46, 6.78, 6.76], [4.8, 5.93, 1.7], [8.18, 5.94, 5.84], [8.04, 10.8, 6.72], [2.31, 1.05, 6.16], [1.95, 1.91, 0.89], [2.66, 5.11, 10.08], [9.74, 2.51, 6.73], [9.06, 6.5, 2.7]], "La": [[9.57, 10.46, 1.13], [10.58, 5.45, 8.65], [6.23, 3.79, 9.26], [7.9, 3.25, 2.55]], "O": [[0.02, 6.72, 2.1], [7.74, 7.15, 4.24], [3.89, 3.51, 9.33], [3.85, 5.83, 8.29], [4.88, 9.62, 0.45], [4.91, 4.36, 3.15], [3.99, 10.82, 5.38], [4.94, 8.34, 8.34], [9.65, 4.6, 3.15], [9.77, 10.15, 3.54], [6.5, 1.68, 1.29], [7.9, 3.22, 7.43], [10.7, 2.71, 4.82], [7.42, 5.78, 9.42], [1.08, 7.89, 4.4], [0.24, 8.84, 0.45], [5.32, 4.2, 0.64], [4.05, 1.71, 0.19], [5.73, 7.54, 2.02], [8.47, 1.42, 5.51], [3.62, 5.37, 5.64], [6.16, 0.85, 6.72], [1.15, 5.06, 4.17], [7.32, 1.65, 9.74], [0.88, 9.6, 6.35], [2.28, 10.73, 0.73], [9.07, 9.28, 5.85], [2.73, 2.91, 5.44], [5.99, 2.04, 4.01], [4.31, 0.51, 2.51], [2.94, 6.06, 2.68], [1.83, 1.48, 9.86], [7.67, 5.6, 1.61], [0.62, 1.57, 7.05], [0.71, 10.02, 9.16], [0.67, 7.29, 7.51], [9.98, 6.5, 4.78], [4.85, 0.41, 9.18], [3.23, 9.12, 2.96], [3.41, 1.91, 7.61], [7.04, 9.7, 8.08], [8.95, 7.09, 7.46], [3.98, 6.55, 10.96], [5.33, 3.78, 6.99], [6.39, 7.93, 10.44], [2.94, 10.57, 7.6], [1.87, 3.81, 0.26], [0.5, 1.22, 2.02], [9.92, 4.59, 6.33], [2.87, 2.79, 2.54], [6.63, 10.04, 2.73], [9.44, 0.58, 7.83], [1.64, 4.51, 8.32], [3.26, 8.3, 6.24], [2.82, 8.69, 9.85], [8.49, 3.77, 10.89], [6.64, 9.89, 5.26], [9.59, 6.51, 10.84], [7.47, 10.16, 0.18], [7.46, 4.32, 4.92], [10.16, 2.92, 8.78], [1.46, 0.19, 4.45], [1.11, 6.36, 10.29], [9.08, 1.4, 2.54], [6.47, 6.69, 6.82], [8.41, 8.35, 1.97], [10.03, 1.07, 10.56]]}}, "density": {"method": "The volume that VASP's r²SCAN+rVV10 gave after the learned potential's quench.", "known_error": "It was 4% from the measured density (root mean square) in 45 oxide glasses and dense films.", "g_per_cm3": 7.38}, "thermal_conductivity": {"method": "Calculated by the harmonic theory of Allen and Feldman, in r²SCAN+rVV10 without spin, by our plane-wave PAW DFT code. That relaxed the cell's atoms again at its volume, to 0.003 eV/Å, and found its force constants by perturbation theory, at 500 eV and Γ. They were interpolated to 4×4×4 wavevectors, with the long-ranged forces of the Born charges. A mode's diffusivity sums its couplings to the others by the heat flux, and we gave that sum's delta function a Gaussian's standard deviation of 1.1 meV, which is four spacings of the lower half of the modes. The modes have Bose–Einstein statistics, and the structure is frozen at every temperature. Anharmonicity, the long free paths of sound waves, any electrons' heat and a film's interfaces are left out.", "known_error": "It usually reads low, and it failed its check on films. For about 55 bulk oxide glasses at room temperature, it gave a median 0.8 of the measured value, and 0.65 to 1.1 for eight in ten. About a quarter of those were measured as diffusivities, which we multiplied by our own heat capacities. For 19 oxide and nitride films the median was 0.8 too, but that range was 0.5 to 1.6, and it predicted the changes between one laboratory's films no better than assuming none. In–Zn and In–Ga–Zn oxides read 0.45 to 0.75, and no oxide of Hf or Zr could be checked. Other temperatures are nearly unchecked, and the cold values can be much lower still, as Si₃N₄'s was at 100 K.", "at_300_k_w_per_m_k": 0.753, "along_x_y_and_z_at_300_k_w_per_m_k": [0.724, 0.778, 0.759], "by_temperature_w_per_m_k": {"100 K": 0.365, "150 K": 0.505, "200 K": 0.613, "250 K": 0.694, "300 K": 0.753, "400 K": 0.829, "500 K": 0.872, "600 K": 0.898}}, "dielectric_response": {"method": "Perturbation theory in r²SCAN+rVV10 by our DFT code, on a shifted 2×2×2 mesh, with the ions' part from the harmonic modes at Γ. One soft mode can dominate that part in a cell.", "known_error": "These weren't themselves checked against measurements. In 356 oxide cells both constants were a median 2% above those of a method in VASP, whose static constant erred by about 25% against measured oxides. That one was 1.6 to 1.8 times too high for five of nine films with much La or Zr, and only 0.4 to 0.6 of the four highest measured constants, those of Nb₂O₅, SrTa₂O₆, LaLuO₃ and a bismuth borate.", "electronic_dielectric_constant": 3.83, "static_dielectric_constant": 15.2, "mean_born_charges_e": {"Al": 2.96, "Hf": 4.76, "La": 4.19, "O": -2.33}}, "run_times": ["r²SCAN+rVV10 relaxation, perturbation theory with a field and Allen–Feldman sums in our DFT code (104 atoms): 884 s on 16 vCPUs (AMD EPYC)."]}